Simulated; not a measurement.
{"formula": "SrMn(AsO4)2", "space_group": "C2/m", "property": "orbital make-up of the electronic states", "method": {"name": "r²SCAN+U (U = 1.7 eV on Mn), with Löwdin's projections of the states", "program": "our DFT code", "known_error": "In our tests on eleven compounds of Cr to Ni, VASP's U, which acts on other orbitals than our DFT code's, gave the d states 1 to 9 points more of the valence edge, in one made the lowest empty state another band's, and moved the d states' centre up by up to 0.4 eV and the anion's p down by up to 0.6 in the five where those were compared, while another choice of orbitals often changes a share by 10 to 60% of itself."}, "notes": ["Our DFT code projects the states on free atoms' orbitals, made orthogonal by Löwdin's method, and our own script averages over energy, so counts and shares are approximate.", "A shell's centre is the mean energy of the middle 80% of its filled states, over all its element's atoms, and its marks are the means around their 10% and 90% points. Its count includes its share of the bonds, so a formally empty shell has one too.", "What a shell has below the lowest energy that is counted, as in the 2s bands of N, O and F, is left out, so its count can be short.", "Energies are from the valence-band top, and states are counted down to −12 eV, or −17 for As 4s. A shell may have gaps between its marks, so its centre is a mean and needn't be a level. Weight in a distant band can pull a mark far out, and the centre too.", "The U lowers the filled states of the shell that it acts on and raises the empty ones, so these figures depend on its size.", "The shares of the highest filled and the lowest empty state are means over any states that are degenerate with them. Those within 0.3 eV can differ, since a flatter band nearby can outweigh that state.", "The rest of the states lies in shells that aren't named, such as most elements' outer s, or in no orbital, as between the atoms. Most metals' empty p shells aren't projected on, so their neighbours' counts and shares take in part of that weight.", "The empty d shell of Sr is projected on for the shares, and not for the counts.", "The d shell of Sr is wide enough to take in part of the neighbours' states, so its weight in the filled states can be too high.", "The remaining notes are on the crystal's structure and ground state.", "In our tests on oxides, the gap in r²SCAN with a U missed measured ones by 0.5 eV on average, and was about as often too wide as too narrow.", "r²SCAN+U can choose the wrong magnetic order, or give one to a crystal that really has none."], "structure": {"cell": {"a": 8.001, "b": 5.353, "c": 7.369, "beta": 93.81}, "sites": [["Sr", "2a", 0, 0, 0], ["Mn", "2c", 0, 0, 0.5], ["As", "4i", 0.3694, 0, 0.7036], ["O", "4i", 0.2325, 0, 0.5203], ["O", "4i", 0.3058, 0, 0.9128], ["O", "8j", 0.0046, 0.2423, 0.3104]], "relaxed_in": "r²SCAN+U (U = 1.7 eV on Mn)", "starting_structure": "a calculated one from the Alexandria database"}, "values": {"filled_shells": {"Mn 3d": {"electrons_per_atom": 4.7, "centre_eV": -4.08, "lower_mark_eV": -6.2, "upper_mark_eV": -1.4}, "As 4s": {"electrons_per_atom": 0.5, "centre_eV": -8.59, "lower_mark_eV": -9.0, "upper_mark_eV": -6.2}, "As 4p": {"electrons_per_atom": 1.2, "centre_eV": -4.71, "lower_mark_eV": -6.1, "upper_mark_eV": -2.2}, "O 2p": {"electrons_per_atom": 5.0, "centre_eV": -2.51, "lower_mark_eV": -6.1, "upper_mark_eV": -0.6}}, "shares_within_0.3_eV_of_the_valence_band_top_percent": {"O 2p": 93, "Mn 3d": 5, "the rest": 1}, "shares_within_0.3_eV_of_the_conduction_band_bottom_percent": {"Mn 3d": 52, "O 2p": 36, "As 4p": 2, "As 4s": 2, "Sr 4d": 1, "the rest": 8}, "shares_of_the_highest_filled_state_percent": {"O 2p": 92, "Mn 3d": 6, "the rest": 1}, "shares_of_the_lowest_empty_state_percent": {"Mn 3d": 51, "O 2p": 36, "As 4p": 2, "As 4s": 1, "Sr 4d": 1, "the rest": 8}}, "ground_state": {"method": "r²SCAN+U", "program": "our DFT code", "energy_above_hull_meV_per_atom": 32, "magnetic_order": "antiferromagnetic"}, "run_times": {"this_property": ["Our DFT code, r²SCAN+U single point with density of states, 2 runs (24 atoms, 96 k-points, 672-point k-mesh for the density of states, spin-polarised): 94 s to 1.7 min each on 16 vCPUs (AMD EPYC).", "Of these, the runs added for the analysis of the shells (methods run: r²SCAN+U) used 28 vCPU-minutes.", "Of these, the runs added for the analysis of the band edges (methods run: r²SCAN+U) used 25 vCPU-minutes.", "A calculation may also rest on runs that weren't added for it."]}}